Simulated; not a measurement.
{"formula": "NiCuSn2", "space_group": "Pmma", "property": "Mössbauer parameters", "of": {"nucleus": "119Sn"}, "method": {"name": "r²SCAN", "program": "dft", "known_error": "In our tests its isomer shifts missed 27 measured ones by 0.12 mm/s on average, and its splittings were typically a quarter off, and too large for tin(II)."}, "notes": ["The parameters are for atoms at rest. Velocities are for the γ ray of 23.87 keV. The splitting has the sign of eQVzz, for the excited level's tabulated quadrupole moment Q of −132 mb (Stone, IAEA, INDC(NDS)-0833, 2021). A site's number counts its element's sites in the structure's order.", "The isomer shift is against CaSnO₃ or SnO₂, from the density at the nucleus by a straight line that is fitted to the measured shifts of 27 sites. How well it ranks similar crystals hasn't been tested.", "Spin–orbit coupling is left out, which can move the gradients at and beside Sn. In our tests it moved some heavy elements' by next to nothing, and Bi's in Bi₂Se₃ by over half.", "The remaining notes are on the crystal's structure and ground state.", "r²SCAN puts grey tin, the reference for Sn, about 0.1 eV per atom too far below white tin, the metal (against the real difference in Mehl et al., arXiv:2010.07168). So a metal's formation energy can be about 0.1 eV too high for each Sn atom, as our fit to measured intermetallics also finds, with a wide scatter. That changes its energy above the hull only where elemental Sn is a competing phase."], "caution": "The crystal's structure or ground state is in some doubt; see the notes after the results.", "values": {"sites": {"Sn1": {"isomer_shift_mm_per_s": 2.07, "quadrupole_splitting_mm_per_s": 1.08, "Vzz_1e21_V_per_m2": -12.2, "asymmetry": 0.67, "Vzz_axis": "along a (towards a neighbouring Ni)"}, "Sn2": {"isomer_shift_mm_per_s": 2.36, "quadrupole_splitting_mm_per_s": -1.19, "Vzz_1e21_V_per_m2": 14.4, "asymmetry": 0.03, "Vzz_axis": "along a"}}, "mean_isomer_shift_mm_per_s": 2.22}, "structure": {"cell": {"a": 5.024, "b": 3.993, "c": 7.237}, "sites": [["Ni", "2e", 0.25, 0, 0.1535], ["Cu", "2b", 0, 0.5, 0], ["Sn", "2e", 0.25, 0, 0.7909], ["Sn", "2f", 0.25, 0.5, 0.3749]], "relaxed_in": "r²SCAN", "starting_structure": "a calculated one from the Alexandria database"}, "ground_state": {"method": "r²SCAN", "program": "dft", "energy_above_hull_meV_per_atom": 97, "magnetic_order": "none"}, "notes_on_the_results": {"notes": ["By Löwdin's projections, Sn1's valence shell holds 1.59 s and 2.81 p electrons, of which the p orbital along the axis of Vzz holds 0.98 electrons, and the two across it 0.91 each on average; Sn2's valence shell holds 1.59 s and 2.56 p electrons, of which the p orbital along the axis of Vzz holds 0.74 electrons, and the two across it 0.91 each on average. These counts move charge from anions to cations, so they compare only between sites with like neighbours, and to about 0.03 electron. In our tests an imbalance of under 0.2 electron followed the gradient poorly. In a few test crystals an s electron was worth about +3.6 mm/s of shift, and a p electron −0.4.", "The remaining notes are on the crystal's structure and ground state.", "Another structure of this formula, one built by analogy with a form of NiAuSn₂, in space group P-3m1, lies 86 meV per atom below the crystal."]}, "run_times": {"this_property": ["r²SCAN single point with electric field gradients, 2 runs (8 atoms): 22 s (1,296 k-points) and 40 s (2,640 k-points) on 16 vCPUs (Intel Xeon).", "r²SCAN single point (8 atoms, 630 k-points): 57 s on 4 vCPUs (Intel Xeon).", "Together these used 20 vCPU-minutes."]}}